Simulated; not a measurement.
{"formula": "TiNbSnN", "space_group": "P-6m2", "property": "plasma frequency and Fermi velocity", "method": {"name": "r²SCAN", "program": "The DFT code and BoltzTraP2 26.3.1", "known_error": "In our tests on 28 metals, its plasma frequencies missed the measured ones by 13% in the median and were mostly too high, most of all in the magnets Fe and FeSn, at 1.7 and 2.6 times the measured."}, "notes": ["BoltzTraP2 interpolated the bands from 340 irreducible k-points. The sums over the Fermi surface are at 300 K, without spin–orbit coupling. The plasma frequency is Drude's, unscreened. All electrons are taken to have one mean free path λ, which isn't calculated. Correlations that make electrons heavier are left out."], "values": {"plasma_frequency_eV": 5.12, "rms_fermi_velocity_1e5_m_per_s": 5.93, "resistivity_times_mean_free_path_1e-16_ohm_m2": 11.9, "lowest_plasma_frequency_eV": 3.4, "highest_plasma_frequency_eV": 5.79, "resistivity_times_mean_free_path_along_best_axis_1e-16_ohm_m2": 9.27, "resistivity_times_mean_free_path_along_worst_axis_1e-16_ohm_m2": 26.7}, "structure": {"cell": {"a": 3.188, "c": 13.621}, "sites": [["Ti", "2g", 0, 0, 0.3305], ["Nb", "2h", "1/3", "2/3", 0.1705], ["Sn", "1a", 0, 0, 0], ["Sn", "1d", "1/3", "2/3", 0.5], ["N", "2i", "2/3", "1/3", 0.2598]], "relaxed_in": "r²SCAN", "starting_structure": "a calculated one from the Open Quantum Materials Database"}, "ground_state": {"method": "r²SCAN", "program": "dft", "energy_above_hull_meV_per_atom": 132, "magnetic_order": "none"}, "notes_on_the_results": {"notes": ["The plasma frequency is 5.79 eV in the ab plane and 3.40 along c, with a root mean square of 5.12. On their own k-mesh, these sums have 0.43 states per eV and atom at the Fermi level.", "The resistivity times λ is 9.27 × 10⁻¹⁶ Ω m² in the ab plane and 26.7 along c, with a harmonic mean of 11.9."]}, "run_times": {"this_property": ["r²SCAN single point with band energies, 2 runs (8 atoms, 432 k-points): 21 s (bands at 81 k-points) and 35 s (bands at 144 k-points) on 4 vCPUs (Intel Xeon).", "r²SCAN single point with band energies, 3 runs (8 atoms, 432 k-points): from 14 s to 22 s (both of those: bands at 320 k-points) on 16 vCPUs (Intel Xeon), summing to 52 s.", "BoltzTraP2, band interpolation and Boltzmann transport, 3 runs (8 atoms): from 12 s (7 bands, 81 irreducible k-points) to 14 s (6 bands, 340 irreducible k-points) on 4 vCPUs (AMD EPYC), summing to 39 s.", "Together these used 20 vCPU-minutes."]}}